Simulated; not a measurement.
{"fragment": "SiH2Cl2", "formula": "SiH2Cl2", "covered_by": "Si*, 16 in the cell, or 13.7 a nm²", "face": "CoSi(100)", "about": "Part of a network of reactions for the thermal atomic layer deposition of CoSi on itself. The slab was cut from the crystal at rev-vdW-DF2's lattice (a = 4.419 Å), and is 7.5 Å thick, with its lowest 50% of atoms held and Co and Si outermost. In rev-vdW-DF2 it had the lowest surface energy, by only 1 to 3%, of 29 endings of 6 low-index faces that aren't polar, each in its smallest cell, at chemical potentials midway between those of the film's equilibria with its two neighbouring solids. In rev-vdW-DF2's tests of this slab with Cl, CO and an adatom, a finer k-mesh than the energies' moved an energy of adsorption by up to 0.008 eV (0.5%), a wider cell (where the site was the same) by 0.005 eV (0.3%), and more held layers by 0.01 eV (0.7%), where the percentages are of those energies' mean size. The clean slab has no moment in rev-vdW-DF2, but r²SCAN+rVV10 has a magnetic state that is 20 meV an atom lower, which isn't used.", "method": "Plane-wave PAW DFT in our DFT code. rev-vdW-DF2 made the structures and vibrations, from starts that learned potentials proposed, and r²SCAN+rVV10, optB88-vdW and RPBE are single points on those structures. optB88-vdW is close kin to rev-vdW-DF2, so their agreement shows little. RPBE has no dispersion, so it binds large fragments too weakly, to the slab and to each other. A star marks what is adsorbed. Energies are electronic, with no zero-point energy unless they say so. PET-MAD ran with D3 dispersion. The slab is Co48Si48, with its lowest 48 atoms held, in a cell of 1.17 nm² by 27.5 Å, with a dipole correction. Its k-mesh is 2×2 shifted for structures and 3×3 for energies, which are extrapolated from a Gaussian smearing of 0.2 eV. Each energy had a search for lower electronic states. rev-vdW-DF2's also tested for a magnet, and the other methods have spin only where it found one. In a bond or a structure the slab's atoms are marked (s) and the layer's (l), and z is from the slab's highest atom under the layer alone. Atoms count as bonded within 1.22 times the sum of their covalent radii plus 0.1 Å, and hollows of different stacking aren't told apart. Wavenumbers are with the slab held still, so by the reduced mass the stretch of a bond to one of its atoms is too low, by up to about half where that atom is much the lighter. The layer is held still too, so the stretch of a heavy atom's bond to one of its light atoms can be several times too low. The layer serves as the surface. Its atoms stay near their places in the lowest arrangement found in which all touch the slab, and none of the slab's moves by over about 1.8 Å. Each energy is taken against that layer alone. Whatever the equation names is added to the whole layer. Whether such a layer would form, or last at a process's temperature, isn't tested here.", "the_layer_alone_in_rev-vdW-DF2": {"copies_by_their_bonds": {"Si to 1 Co and 1 Si": 6, "Si to 2 Co and 1 Si": 3, "Si to 1 Co": 2, "Si to 2 Co and 2 Si": 2, "Si to 1 Si": 2, "Si to 2 Co and 3 Si": 1}, "contacts_of_bonding_length_between_copies": {"Si–Si": 22}}, "known_errors": ["Against 9 binding energies of H, O and small molecules on Ru, Rh and Ir, derived from measurements, the mean absolute error was 0.33 eV (29% of the mean size) in rev-vdW-DF2, 0.49 (43%) in r²SCAN+rVV10, 0.33 (29%) in optB88-vdW and 0.29 (25%) in RPBE. In rev-vdW-DF2, all of them were too strong. RPBE's error is mostly that of NH₃ and two alkanes, which it binds too weakly or not at all. In rev-vdW-DF2, 7 differences between them of over 0.2 eV (0.61 on average) were 25% off, and 100% had the right sign. So rev-vdW-DF2 missed our pass mark (0.2 eV and 25%, with differences under 50% off and 85% right in sign). Trends between faces are barely tested. No measured case had a halogen, a precursor or a large ligand, or was on Mo or a compound.", "That check is of clean faces. Among spectators only two values were checked, water's binding among O on Ru and CO's barrier to burning among O on Rh (with 0.44 of a layer, against the measured 0.5), and the mean absolute error was 0.18 eV (20% of the mean size) in rev-vdW-DF2, 0.33 (37%) in r²SCAN+rVV10, 0.18 (21%) in optB88-vdW and 0.27 (30%) in RPBE. These are too few for a pass.", "A lower arrangement may exist. A fragment that is no step's reactant has seldom had such a start.", "Of 161 random states and tops on covered faces, a search twice as long from another seed found one lower by over 0.1 eV for 29 (18%), by 1.12 eV at most, and only a higher one for 25. It found one for 1 of the 2 that had none.", "In 14 random cases with no spin in the narrower cells, VASP's r²SCAN+rVV10 gave the saddles' heights over their two ends within 0.008 eV of this program's on average (1.0% of their mean size), and 0.04 eV at worst."], "search": "The learned potential PET-MAD relaxed 112 starts, and then 64 changes to the lowest. The starts brought the free molecule down onto the layer, so a lower form may lie behind a barrier. Another learned potential relaxed the lowest again, with more starts. DFT relaxed 5 of the proposed structures.", "reaction": "SiH2Cl2(g) → SiH2Cl2*", "its_energy_eV": {"covered": {"rev-vdW-DF2": -0.41, "r²SCAN+rVV10": -0.41, "optB88-vdW": -0.5, "RPBE": 0.21, "range": "0.71 eV, 186% of their mean size (0.09 eV without RPBE)", "signs": "differ, but only by RPBE's"}, "clean": {"rev-vdW-DF2": -1.66, "r²SCAN+rVV10": -1.88, "optB88-vdW": -1.6, "RPBE": -0.72}}, "rise_from_the_clean_face_eV": {"rev-vdW-DF2": 1.25, "r²SCAN+rVV10": 1.46, "optB88-vdW": 1.1, "RPBE": 0.93, "range": "0.53 eV, 45% of their mean size (0.36 eV without RPBE)", "signs": "agree"}, "in_rev-vdW-DF2": {"bonded": "no bond to the slab", "bonded_on_the_clean_face": "Si to 1 Co; H to 1 Co; Cl to 1 Co", "bonds_to_the_slab_Å": "none, and the nearest contact is 3.08 Å", "own_bonds_Å": {"Cl1–Si2": 2.06, "Si2–H3": 1.48, "Si2–H4": 1.48, "Si2–Cl5": 2.06}, "bader_charge_e": -0.08, "bader_charges_e": {"Cl1": -0.75, "Si2": 2.72, "H3": -0.65, "H4": -0.66, "Cl5": -0.76}, "work_function_eV": {"the_layer_alone": 4.54, "with_it": 4.85}, "wavenumbers_cm-1": "13 21 29 38 52 98 176 487 543 585 691 798 868 2172 2201", "structure_Å": "Cl1 0.00 0.00 5.88; Si2 0.78 -1.16 4.37; H3 2.07 -0.57 3.93; H4 -0.24 -1.26 3.30; Cl5 1.15 -3.06 5.08"}, "notes": ["SiH2Cl2* is bound differently on the clean face (Si to 1 Co; H to 1 Co; Cl to 1 Co), so the two faces' values are of unlike states."], "doubts": ["Some of these results are doubtful; see the notes after them."], "notes_on_the_results": {"doubts": ["In rev-vdW-DF2 1 of 3 starts of SiH2Cl2* on the clean face didn't stay as they were. The lowest of those became SiHCl2* + H*, 0.18 eV above the given state, which may be short-lived.", "On PET-MAD 21 of 112 starts of SiH2Cl2* on the clean face broke up, so it may split as it lands. Its state is only the lowest that stayed whole."]}, "run_times": ["a search for a fragment's layers with the learned potential PET-MAD (120 atoms): 4,148 s on 16 vCPUs (AMD EPYC).", "anneals by molecular dynamics, and relaxations with a learned potential, and not DFT (112 atoms): 157 s on one shared H100.", "relaxations with a learned potential, and not DFT, 2 runs (112 to 117 atoms): 2 to 18 s each on one shared H100.", "rev-vdW-DF2 relaxation of a slab in our DFT code, 9 runs (112 to 117 atoms): 84 to 980 s each on 16 vCPUs (AMD EPYC, Intel Xeon).", "rev-vdW-DF2 single point on a slab in our DFT code, with a search for lower electronic states, 4 runs (112 to 117 atoms): 28 to 774 s each on 16 vCPUs (AMD EPYC, Intel Xeon).", "a search for a fragment's poses with the learned potential PET-MAD (117 atoms): 743 s on 16 vCPUs (AMD EPYC).", "r²SCAN+rVV10 single point on a slab in our DFT code, with a search for lower electronic states, 2 runs (112 to 117 atoms): 185 to 271 s each on 16 vCPUs (AMD EPYC, Intel Xeon).", "optB88-vdW single point on a slab in our DFT code, with a search for lower electronic states, 2 runs (112 to 117 atoms): 52 to 81 s each on 16 vCPUs (AMD EPYC).", "RPBE single point on a slab in our DFT code, with a search for lower electronic states, 2 runs (112 to 117 atoms): 97 to 118 s each on 16 vCPUs (AMD EPYC, Intel Xeon).", "rev-vdW-DF2 force constants of an adsorbate by finite differences in our DFT code (117 atoms): 1,068 s on 16 vCPUs (Intel Xeon)."]}